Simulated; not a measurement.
{"formula": "PaAs2", "space_group": "P4/nmm", "property": "plasma frequency and Fermi velocity", "method": {"name": "r²SCAN", "program": "The DFT code and BoltzTraP2 26.3.1", "known_error": "In our tests on 28 metals, its plasma frequencies missed the measured ones by 13% in the median and were mostly too high, most of all in the magnets Fe and FeSn, at 1.7 and 2.6 times the measured."}, "notes": ["BoltzTraP2 interpolated the bands from 2448 irreducible k-points. The sums over the Fermi surface are at 300 K, without spin–orbit coupling. The plasma frequency is Drude's, unscreened. All electrons are taken to have one mean free path λ, which isn't calculated. Correlations that make electrons heavier are left out.", "In reality an actinide's 5f bands are much changed by spin–orbit coupling and by correlation, which are left out, so these figures are only a rough guide wherever those bands reach the Fermi level.", "The remaining notes are on the crystal's structure and ground state.", "Few compounds of Pa have been made, so a missing competing phase is likelier than usual.", "DFT can miss strong correlation in the 5f bands of protactinium, so the real states at the Fermi level may be quite different."], "values": {"plasma_frequency_eV": 3.83, "rms_fermi_velocity_1e5_m_per_s": 4.72, "resistivity_times_mean_free_path_1e-16_ohm_m2": 17.3, "lowest_plasma_frequency_eV": 1.44, "highest_plasma_frequency_eV": 4.58, "resistivity_times_mean_free_path_along_best_axis_1e-16_ohm_m2": 12.5, "resistivity_times_mean_free_path_along_worst_axis_1e-16_ohm_m2": 77.8}, "structure": {"origin_choice": 2, "cell": {"a": 4.007, "c": 8.165}, "sites": [["Pa", "2c", 0.25, 0.25, 0.2785], ["As", "2a", 0.75, 0.25, 0], ["As", "2c", 0.25, 0.25, 0.6385]], "relaxed_in": "r²SCAN", "starting_structure": "a calculated one from the Materials Project"}, "ground_state": {"method": "r²SCAN", "program": "dft", "energy_above_hull_meV_per_atom": 0, "magnetic_order": "none"}, "notes_on_the_results": {"notes": ["The plasma frequency is 4.58 eV in the ab plane and 1.44 along c, with a root mean square of 3.83. On their own k-mesh, these sums have 0.55 states per eV and atom at the Fermi level.", "The resistivity times λ is 12.5 × 10⁻¹⁶ Ω m² in the ab plane and 77.8 along c, with a harmonic mean of 17.3."]}, "run_times": {"this_property": ["r²SCAN single point with band energies, 2 runs (6 atoms, 384 k-points): 15 s (bands at 65 k-points) and 22 s (bands at 160 k-points) on 4 vCPUs (AMD EPYC).", "r²SCAN single point with band energies, 7 runs (6 atoms, 384 k-points): from 6 s (bands at 320 k-points) to 37 s (bands at 2,448 k-points) on 16 vCPUs (AMD EPYC), summing to 1.8 min.", "BoltzTraP2, band interpolation and Boltzmann transport, 5 runs (6 atoms, 5 bands): from 5 s (65 irreducible k-points) to 36 s (2,448 irreducible k-points) on 4 vCPUs (AMD EPYC), summing to 65 s.", "Together these used 35 vCPU-minutes."]}}